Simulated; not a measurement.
{"material": "amorphous Zn₀.₈Y₀.₂O₁.₁ on GaN", "family": "amorphous insulators on GaN and silicon carbide", "design": {"channel": "GaN", "host": "Zn", "guest": "Y", "share": 0.2, "nitrogen": 0}, "what": "one cell of amorphous Zn₀.₈Y₀.₂O₁.₁", "formula": "Y12Zn48O66", "method": "Quenched from the melt with the learned potential PET-MAD, which also gave the vibrations, and relaxed with its cell in r²SCAN (our DFT code). The gap with vibrations is from one snapshot, so its difference from the gap at rest is noisy. A gap is at Γ. It passes over one filled level for every 20 anions, and up to as many empty ones that are spread over fewer than ten atoms. The optical permittivity is from r²SCAN in VASP.", "check_against_measurements": {"summary": "Barriers for holes were compared with 18 photoemission values from three groups, mostly of simple oxides on GaN. A change of insulator within one group's values was 0.63 eV off, against 1.03 eV for predicting no change, but among the metal oxides alone it was hardly better than predicting no change. Barriers for electrons failed the same check (1.6 eV off, no better than no change), and oxynitrides, the interface's own dipole and the other properties are unchecked.", "properties": {"barrier for holes": {"bar": "missed, with an error in a change of 0.63 eV, where 0.5 was allowed and predicting no change gives 1.03", "least_change_taken_as_resolved": "0.65 eV"}}, "failed": {"barrier for electrons": "an error in a change of 1.63 eV, against a bar of 0.50 and 1.60 for predicting no change"}}, "known_limit": "Against 12 measured cases on GaN and SiC, ten of this method's conduction edges were within about 0.8 eV, as often high as low. MgO's was about 3 eV too low, and that of an oxide of Al and Ti 1.5 eV too high. So a change in the barrier for electrons between insulators was no better than predicting none.", "caveats": ["By our own rule, a cell is partly crystallised if its cations' strongest Bragg peak is over half a perfect crystal's. Glassy ones have 0.15 to 0.4 of it, and some lie between.", "The hybrid's gaps of these glasses can miss those of real films by about 2 eV either way. Silica's is 9.9 eV against a measured 8.9 (Afanas'ev and Stesmans, 2000), and MgO's barriers on GaN are 2.3 eV for holes and 0.1 for electrons, against a measured 1.2 and 2.8 (Supardan and colleagues, 2019)."], "quench_ps": 15.3, "partly_crystallised": false, "density_g_cm3": 5.313, "optical_permittivity_zz": 3.997, "gap_ev": {"r2scan": 1.857, "hse06": 3.05, "dielectric_dependent_pbe0": 3.778, "dielectric_dependent_pbe0_with_vibrations": 3.644}, "cations": {"Y": {"anions_around": 6.0, "median_bond_angstrom": 2.282}, "Zn": {"anions_around": 4.0, "median_bond_angstrom": 1.986}}, "largest_force_left_ev_angstrom": 0.024, "structure_from_learned_potential": {"lattice_angstrom": [[11.829, 0.0, 0.0], [0.0, 11.829, 0.0], [0.0, 0.0, 11.829]], "sites_fractional": [["Zn", 0.11, 0.2919, 0.6985], ["O", 0.3869, 0.408, 0.9539], ["O", 0.3425, 0.7253, 0.5867], ["O", 0.8476, 0.5945, 0.1484], ["O", 0.0614, 0.8545, 0.8421], ["O", 0.1243, 0.401, 0.0684], ["O", 0.8125, 0.8247, 0.1998], ["Zn", 0.164, 0.564, 0.1004], ["O", 0.4455, 0.8481, 0.0604], ["Zn", 0.955, 0.7319, 0.1806], ["O", 0.6214, 0.3385, 0.0349], ["O", 0.4313, 0.6545, 0.8553], ["O", 0.4036, 0.3043, 0.452], ["O", 0.1973, 0.6443, 0.9548], ["Zn", 0.9253, 0.3103, 0.3134], ["O", 0.0165, 0.8517, 0.0849], ["Zn", 0.9113, 0.9405, 0.5648], ["Zn", 0.1608, 0.9915, 0.8436], ["Zn", 0.7337, 0.0031, 0.2083], ["Zn", 0.222, 0.3355, 0.9528], ["O", 0.4443, 0.577, 0.366], ["Zn", 0.0862, 0.5579, 0.3473], ["Zn", 0.39, 0.7155, 0.4333], ["Y", 0.2071, 0.3118, 0.4441], ["Zn", 0.081, 0.7925, 0.6959], ["Zn", 0.3358, 0.4795, 0.2654], ["Zn", 0.9653, 0.3941, 0.0208], ["Zn", 0.4411, 0.4587, 0.4898], ["O", 0.2398, 0.9279, 0.9745], ["Y", 0.8895, 0.1369, 0.7872], ["Y", 0.3961, 0.3806, 0.7717], ["Zn", 0.8607, 0.9123, 0.0431], ["Zn", 0.7152, 0.6919, 0.1545], ["O", 0.5793, 0.8812, 0.8328], ["Zn", 0.1225, 0.5495, 0.8405], ["Zn", 0.3867, 0.1054, 0.8465], ["Y", 0.4627, 0.7152, 0.1802], ["O", 0.4332, 0.2083, 0.7275], ["O", 0.5909, 0.3905, 0.7475], ["O", 0.8099, 0.7705, 0.9472], ["Zn", 0.8465, 0.6164, 0.9845], ["O", 0.6582, 0.9659, 0.0661], ["Y", 0.7499, 0.8149, 0.3765], ["O", 0.0965, 0.1317, 0.1091], ["Zn", 0.6676, 0.5053, 0.6453], ["O", 0.5447, 0.2364, 0.2437], ["Y", 0.3939, 0.8419, 0.8905], ["O", 0.6086, 0.6526, 0.7057], ["O", 0.2962, 0.192, 0.9602], ["O", 0.8108, 0.2542, 0.4144], ["Zn", 0.1566, 0.2738, 0.1754], ["Zn", 0.9254, 0.1792, 0.0738], ["O", 0.8145, 0.0578, 0.6224], ["Y", 0.4559, 0.2616, 0.0688], ["Y", 0.6302, 0.2949, 0.3993], ["O", 0.7835, 0.6381, 0.4246], ["O", 0.6058, 0.4564, 0.5027], ["O", 0.9728, 0.5241, 0.9153], ["Zn", 0.2436, 0.0686, 0.0599], ["Zn", 0.5206, 0.9198, 0.4102], ["O", 0.0108, 0.0697, 0.4995], ["Zn", 0.1296, 0.7965, 0.9826], ["Zn", 0.6269, 0.8185, 0.6896], ["Zn", 0.496, 0.0005, 0.0924], ["O", 0.0756, 0.1055, 0.7706], ["O", 0.5993, 0.6738, 0.0383], ["O", 0.5901, 0.1683, 0.541], ["Zn", 0.1257, 0.0628, 0.6181], ["Zn", 0.3141, 0.8887, 0.6156], ["Y", 0.2021, 0.5707, 0.5754], ["Zn", 0.3938, 0.2014, 0.2964], ["O", 0.0791, 0.25, 0.3227], ["O", 0.9555, 0.4636, 0.3938], ["O", 0.6519, 0.8666, 0.5404], ["Zn", 0.5994, 0.227, 0.6928], ["Zn", 0.8871, 0.5247, 0.7823], ["O", 0.3145, 0.3227, 0.2076], ["O", 0.9388, 0.2775, 0.6602], ["Y", 0.7145, 0.3439, 0.8873], ["O", 0.1941, 0.3992, 0.8022], ["Zn", 0.625, 0.5717, 0.3792], ["O", 0.4003, 0.8356, 0.3231], ["O", 0.6146, 0.7133, 0.2859], ["Zn", 0.8363, 0.5304, 0.3025], ["Zn", 0.6049, 0.6185, 0.8775], ["O", 0.0757, 0.6273, 0.6997], ["O", 0.2309, 0.4909, 0.3941], ["Zn", 0.6582, 0.0425, 0.9038], ["O", 0.0929, 0.6788, 0.4674], ["Zn", 0.9419, 0.4048, 0.5533], ["O", 0.6591, 0.987, 0.3513], ["O", 0.3694, 0.0672, 0.1746], ["Zn", 0.3556, 0.5676, 0.9734], ["O", 0.8393, 0.5158, 0.6351], ["O", 0.4227, 0.9667, 0.5264], ["Zn", 0.0904, 0.8404, 0.4275], ["Zn", 0.4452, 0.6416, 0.6873], ["O", 0.8325, 0.9948, 0.895], ["O", 0.8807, 0.3266, 0.1543], ["O", 0.11, 0.4106, 0.5718], ["O", 0.508, 0.1052, 0.9597], ["O", 0.372, 0.5007, 0.6338], ["O", 0.3242, 0.9698, 0.7646], ["O", 0.9043, 0.8078, 0.6702], ["Zn", 0.6778, 0.0316, 0.5341], ["Zn", 0.8901, 0.178, 0.5294], ["O", 0.2174, 0.2012, 0.6009], ["Zn", 0.3039, 0.9719, 0.2994], ["Y", 0.3924, 0.1421, 0.5554], ["O", 0.6998, 0.1756, 0.8076], ["Y", 0.9199, 0.6679, 0.5454], ["O", 0.1503, 0.8961, 0.5856], ["O", 0.7452, 0.5292, 0.8808], ["O", 0.881, 0.0475, 0.1545], ["Zn", 0.8921, 0.8533, 0.8278], ["O", 0.1373, 0.9424, 0.3065], ["O", 0.8915, 0.2667, 0.9322], ["Zn", 0.6495, 0.8233, 0.9756], ["O", 0.9218, 0.8359, 0.4401], ["Zn", 0.0408, 0.986, 0.1757], ["Zn", 0.108, 0.0932, 0.3717], ["O", 0.3362, 0.5843, 0.1382], ["O", 0.6938, 0.4439, 0.2888], ["Zn", 0.718, 0.3642, 0.1549], ["O", 0.2803, 0.1194, 0.3893], ["O", 0.081, 0.639, 0.2122]]}, "structure_after_r2scan": {"lattice_angstrom": [[11.694, -0.064, 0.097], [-0.064, 11.749, -0.158], [0.097, -0.158, 11.971]], "sites_fractional": [["Zn", 0.1064, 0.302, 0.6943], ["O", 0.3842, 0.4063, 0.9539], ["O", 0.3449, 0.7232, 0.5848], ["O", 0.8514, 0.594, 0.1412], ["O", 0.0616, 0.8466, 0.8404], ["O", 0.1223, 0.4011, 0.074], ["O", 0.8107, 0.8252, 0.1986], ["Zn", 0.1649, 0.5669, 0.1041], ["O", 0.4407, 0.8461, 0.0582], ["Zn", 0.9556, 0.7343, 0.1804], ["O", 0.6169, 0.3389, 0.0328], ["O", 0.4309, 0.6502, 0.8523], ["O", 0.412, 0.3027, 0.4478], ["O", 0.1998, 0.6436, 0.9596], ["Zn", 0.9283, 0.3179, 0.3158], ["O", 0.0169, 0.8522, 0.0836], ["Zn", 0.9091, 0.9365, 0.5665], ["Zn", 0.161, 0.9855, 0.8409], ["Zn", 0.7299, 0.9982, 0.2059], ["Zn", 0.2157, 0.3354, 0.9513], ["O", 0.4471, 0.5757, 0.3688], ["Zn", 0.0931, 0.5632, 0.3464], ["Zn", 0.3884, 0.7173, 0.4305], ["Y", 0.21, 0.3114, 0.4427], ["Zn", 0.0784, 0.7892, 0.6912], ["Zn", 0.3413, 0.4793, 0.2656], ["Zn", 0.9609, 0.3973, 0.0294], ["Zn", 0.4417, 0.461, 0.4912], ["O", 0.2405, 0.9282, 0.9712], ["Y", 0.8923, 0.1378, 0.7932], ["Y", 0.3964, 0.3839, 0.7727], ["Zn", 0.864, 0.9128, 0.0396], ["Zn", 0.7148, 0.6888, 0.151], ["O", 0.5836, 0.8792, 0.8342], ["Zn", 0.1248, 0.551, 0.8441], ["Zn", 0.3834, 0.1053, 0.8427], ["Y", 0.4613, 0.7182, 0.1774], ["O", 0.4307, 0.2089, 0.727], ["O", 0.5923, 0.3924, 0.7512], ["O", 0.8122, 0.7706, 0.9458], ["Zn", 0.8478, 0.6161, 0.979], ["O", 0.6559, 0.9671, 0.0644], ["Y", 0.7476, 0.8165, 0.3748], ["O", 0.0958, 0.1321, 0.1121], ["Zn", 0.6706, 0.5036, 0.6481], ["O", 0.5604, 0.238, 0.2429], ["Y", 0.3962, 0.8402, 0.8884], ["O", 0.6096, 0.6537, 0.7039], ["O", 0.2918, 0.192, 0.9593], ["O", 0.8254, 0.2805, 0.4422], ["Zn", 0.1581, 0.2751, 0.178], ["Zn", 0.9238, 0.1797, 0.0779], ["O", 0.8138, 0.0554, 0.6282], ["Y", 0.4502, 0.2616, 0.0637], ["Y", 0.636, 0.2987, 0.4082], ["O", 0.7772, 0.6389, 0.4182], ["O", 0.6067, 0.4587, 0.5061], ["O", 0.9726, 0.5173, 0.914], ["Zn", 0.2419, 0.0687, 0.0581], ["Zn", 0.5152, 0.9279, 0.4022], ["O", 0.0104, 0.0691, 0.5012], ["Zn", 0.1297, 0.7961, 0.98], ["Zn", 0.6343, 0.8183, 0.69], ["Zn", 0.4934, 0.0004, 0.0882], ["O", 0.0748, 0.0965, 0.7712], ["O", 0.5988, 0.6732, 0.035], ["O", 0.5945, 0.1701, 0.5445], ["Zn", 0.1254, 0.0643, 0.6188], ["Zn", 0.3154, 0.8878, 0.6147], ["Y", 0.199, 0.5696, 0.5765], ["Zn", 0.4034, 0.2024, 0.2947], ["O", 0.0801, 0.2499, 0.3251], ["O", 0.9555, 0.4772, 0.3886], ["O", 0.6566, 0.8656, 0.5427], ["Zn", 0.6003, 0.2273, 0.698], ["Zn", 0.8978, 0.5263, 0.7746], ["O", 0.3201, 0.3206, 0.2086], ["O", 0.9375, 0.2801, 0.672], ["Y", 0.7182, 0.3485, 0.8906], ["O", 0.1938, 0.3989, 0.8033], ["Zn", 0.6228, 0.5718, 0.3772], ["O", 0.3946, 0.8366, 0.322], ["O", 0.6122, 0.7139, 0.2809], ["Zn", 0.8364, 0.5297, 0.2917], ["Zn", 0.6052, 0.6188, 0.8722], ["O", 0.0736, 0.622, 0.7053], ["O", 0.2337, 0.4903, 0.3937], ["Zn", 0.6586, 0.0426, 0.903], ["O", 0.0964, 0.6811, 0.4725], ["Zn", 0.93, 0.3969, 0.5444], ["O", 0.6567, 0.9873, 0.3498], ["O", 0.3694, 0.0713, 0.173], ["Zn", 0.3587, 0.5678, 0.9755], ["O", 0.8405, 0.5152, 0.6312], ["O", 0.4258, 0.9689, 0.5274], ["Zn", 0.0911, 0.8416, 0.4279], ["Zn", 0.4461, 0.6406, 0.6835], ["O", 0.8326, 0.9936, 0.8951], ["O", 0.8743, 0.3234, 0.1627], ["O", 0.1016, 0.4098, 0.564], ["O", 0.5033, 0.1012, 0.956], ["O", 0.3674, 0.4975, 0.6339], ["O", 0.3261, 0.9632, 0.7646], ["O", 0.9029, 0.8025, 0.6672], ["Zn", 0.6717, 0.0284, 0.5464], ["Zn", 0.8897, 0.1755, 0.5412], ["O", 0.2168, 0.2054, 0.6], ["Zn", 0.3012, 0.9739, 0.2934], ["Y", 0.3934, 0.1455, 0.5539], ["O", 0.6996, 0.1778, 0.8108], ["Y", 0.9146, 0.6623, 0.5346], ["O", 0.15, 0.8965, 0.585], ["O", 0.7479, 0.5333, 0.8712], ["O", 0.8794, 0.0475, 0.1557], ["Zn", 0.8906, 0.8508, 0.8238], ["O", 0.1342, 0.9418, 0.305], ["O", 0.8906, 0.2653, 0.9411], ["Zn", 0.6514, 0.8223, 0.9753], ["O", 0.9207, 0.8337, 0.4383], ["Zn", 0.0381, 0.987, 0.1783], ["Zn", 0.1074, 0.093, 0.3736], ["O", 0.3376, 0.5816, 0.1396], ["O", 0.6941, 0.4408, 0.291], ["Zn", 0.699, 0.3387, 0.1656], ["O", 0.2832, 0.1205, 0.3883], ["O", 0.0857, 0.6489, 0.2171]]}, "run_times": ["r²SCAN and HSE06 on the channel's crystal in our DFT code (4 atoms): 11 s on 16 vCPUs (Intel Xeon).", "melt, quench and vibrations of the glass with PET-MAD, 6 runs (126 atoms): 2,283 to 2,630 s each on 4 vCPUs (AMD EPYC).", "r²SCAN relaxation of the glass in our DFT code, 6 runs (126 atoms): 142 to 496 s each on 16 vCPUs (Intel Xeon).", "levels of the glass in our DFT code, once with HSE06 and twice with dielectric-dependent PBE0, 6 runs (126 atoms): 652 to 1,145 s each on 16 vCPUs (Intel Xeon).", "melt and quench of the insulator on the channel with PET-MAD, 10 runs (303 atoms): 1,214 to 1,772 s each on 16 vCPUs (AMD EPYC).", "r²SCAN relaxation of the stack in our DFT code, 10 runs (393 atoms): 318 to 1,704 s each on 16 vCPUs (Intel Xeon)."]}